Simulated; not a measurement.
{"formula": "NbPtGe", "space_group": "Pnma", "property": "surface energy and work function", "of": {"face": "(2 1 0)", "termination": "Ge, with Nb at 0.23 Å beneath it as cut"}, "method": {"name": "r²SCAN on a slab", "program": "dft", "known_error": "In our r²SCAN tests, work functions were 0.2 eV too low on average and up to 0.7 (37 faces of 16 crystals), and five elements' mean surface energies within 21% of measurement; compounds' are untested."}, "notes": ["The surface stress is rough: in our test on one face of a metal, it went from 0.8 to 1.9 N/m with the mesh and the thickness.", "The slab is bare and stoichiometric. A learned potential (PET-OMat) chose its cut and starting positions, from which r²SCAN relaxed it. A reconstruction may have been missed, and no other thickness was tried.", "The values leave out spin–orbit coupling."], "structure": {"cell": {"a": 6.523, "b": 3.905, "c": 7.554}, "sites": [["Nb", "4c", 0.0271, 0.25, 0.1641], ["Pt", "4c", 0.1543, 0.25, 0.5657], ["Ge", "4c", 0.268, 0.25, 0.8735]], "relaxed_in": "r²SCAN", "starting_structure": "a calculated one from the Materials Project", "slab": {"atoms": 60, "thickness_A": 12.5, "surface_cell": {"a": 7.55, "b": 10.17, "gamma": 90.0}}}, "values": {"surface_energy_J_per_m2": 1.46, "work_function_eV": 4.68, "tensile_surface_stress_averaged_over_directions_N_per_m": 3.2, "outer_atoms_move_out_from_slab_middle_A": {"Ge": -0.06}}, "ground_state": {"method": "r²SCAN", "program": "dft", "energy_above_hull_meV_per_atom": 0, "magnetic_order": "none"}, "notes_on_the_results": {"notes": ["The cut breaks 15.6 Nb–Pt (2.95 to 3.06 Å), 10.4 Nb–Ge (2.76 to 2.85 Å), 10.4 Pt–Ge (2.49 to 2.56 Å), 7.8 Nb–Nb (3.17 to 3.51 Å) and 2.6 Pt–Pt (2.98 Å) bonds per nm², for the two new faces together."]}, "run_times": {"this_property": ["The learned potential PET-OMat, first guess at the structure, which DFT may not use (12 atoms): 7 s on 4 vCPUs (AMD EPYC).", "The learned potential PET-OMat, screening and relaxations of candidate slabs, 3 runs (at most 112 atoms): from 53 s (1 face) to 2.8 min (13 faces) on 16 vCPUs (AMD EPYC), summing to 5.2 min.", "r²SCAN relaxation in a fixed cell (60 atoms, 20 k-points, cell with vacuum, 10 steps): 7 s on one H100 GPU.", "r²SCAN single point (60 atoms, 48 k-points, cell with vacuum): 68 s on 16 vCPUs (AMD EPYC).", "r²SCAN single point (12 atoms, 1,248 k-points): 2.7 min on 4 vCPUs (Intel Xeon Platinum 8175M).", "r²SCAN relaxation in a fixed cell, 2 runs (24 atoms, cell with vacuum, 7 steps): 40 s (50 k-points) and 52 s (60 k-points) on 16 vCPUs (AMD EPYC).", "r²SCAN single point, 4 runs: from 15 s (12 atoms, 1,120 k-points) to 46 s (24 atoms, 126 k-points, cell with vacuum) on 16 vCPUs (AMD EPYC), summing to 1.9 min.", "Together these used 2.8 vCPU-hours and 7 s of an H100.", "These runs were for 3 cuts of its faces together."]}}